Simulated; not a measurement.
{"material": "Mg₂Au on Ga₂AsSb(001)", "family": "metallic compounds on III–V and II–VI semiconductors", "design": {"semiconductor": "Ga2AsSb", "face": "(001)", "contact": "Mg2Au"}, "name": "Mg₂Au on Ga₂AsSb(001)", "semiconductor": "Ga2AsSb", "semiconductor_face": "(001)", "contact": "Mg2Au", "contact_structure": "relaxed from COD 1510233", "contact_space_group": "Pnma", "spin": "none, so any magnetic order is left out", "terminating_element": null, "segregated_element": null, "method": "Periodic cells of alternating semiconductor and contact, each with two interfaces and its own orientation of the contact, which takes the strain. The learned potential PET-MAD chose each cell's endings and arrangement. Our DFT code then relaxed all but the semiconductor's middle in r²SCAN (PAW, 480 eV). A barrier joins r²SCAN's Fermi level to the bulk's HSE06 band edges through the electrostatic potential in that middle, with spin–orbit coupling in the valence edge. It and the interface energy are means of the cell's two interfaces. The interface energy is against the bulk semiconductor and the strained contact, whose strain energy is the learned potential's, at the chemical potentials given, which are in the middle of any range that is left free, and against the pure element for any added atoms. That with no reservoir has each cell at the potentials that favour it least, of those that the two crystals allow with the difference between the two mixed elements held as given. A relaxation has settled once its forces are under 0.12 eV/Å and the next step promises under 0.03 eV, or once they are under 0.35 eV/Å and two steps have gained under 0.03 eV.", "check_against_measurements": {"summary": "This method failed its comparison with measurements on such contacts. Against 47 published barriers of cleanly laid contacts on III–V crystals, nearly all pure metals and two on an antimony-covered face, it was 0.30 eV off (root mean square), and 0.19 eV too low on average. The difference between two contacts on one crystal was 0.22 eV off, which is worse than the 0.17 eV of predicting none, though the difference between two semiconductors under one metal did beat that. These compounds, the ordered alloys and interface energies are unchecked. So these values are this method's, and aren't known to be a real contact's.", "properties": {}}, "notes": ["arsenic's chemical potential is against its layers as r²SCAN relaxed them, which lie much further apart than in grey arsenic", "every interface is clean and at 0 K; the search lets the outer 3 to 4 Å of each crystal mix, which for a reactive metal can take up most or all of the contact, as that may be only 11 Å thick", "the search is short and can miss the lowest arrangement, and the barriers have no image lowering or band bending", "the k-mesh is shifted to leave out the zone's centre, so states at a band's very edge aren't sampled; a negative barrier means that the Fermi level lies in the band, and its size is rough", "VASP supplied the band edges' small steps from the k-mesh to the true extrema, and the spin–orbit shift", "the two mixed elements' chemical potentials differ as the energies of formation of GaAs and GaSb do, or as nearly as the contact allows", "Ga₂AsSb is an ordered crystal, which stands for the alloy with equal parts", "a parent compound's calculated gap is 0.2 to 0.4 eV too narrow, so this crystal's is probably narrower than the real alloy's"], "caution": "Some of these results are doubtful; see the notes after them.", "electron_barrier_eV": -0.04, "hole_barrier_eV": 0.45, "hse06_band_gap_eV": 0.41, "interface_energy_J_per_m2": 0.48, "interface_energy_with_no_reservoir_J_per_m2": 0.77, "values_are": "means over the cells", "cells_without_a_result": 0, "barrier_standard_error_eV": 0.11, "barrier_standard_error_is": "from the difference between a cell's two interfaces", "chemical_potentials_against_the_elements_eV": {"Ga": -0.2, "As": -0.63, "Sb": -0.2, "Mg": -0.39, "Au": -0.78}, "cells": [{"contact_face": "(100)", "contact_strains_percent": [-0.5, -6.4], "area_angstrom2": 69.7, "formula": "As20Au16Ga32Mg41Sb16", "electron_barrier_eV": -0.14, "hole_barrier_eV": 0.55, "interface_energy_J_per_m2": 0.33, "rough_electron_barriers_at_the_semiconductors_upper_and_lower_faces_from_the_field_in_its_middle_eV": [-0.53, 0.25], "depth_of_the_deepest_atom_whose_bonding_differs_from_the_bulks_angstrom": 4.4, "k_mesh": [4, 4, 1], "largest_force_eV_per_angstrom": 0.038, "relaxation_settled": true, "thickest_mixed_layer_angstrom": 1.6, "contact_atoms": 57, "contact_atoms_over_3.6_angstrom_from_the_semiconductors": 38, "structure_from_the_learned_potential": {"lattice_angstrom": [[8.351, 0.0, 0.0], [0.0, 8.351, 0.0], [2.708, -0.027, 41.166]], "species": ["Mg", "Mg", "Au", "Au", "Au", "Au", "Mg", "Mg", "Mg", "Mg", "Mg", "Mg", "Mg", "Mg", "As", "As", "As", "As", "Ga", "Ga", "Ga", "Ga", "Sb", "Sb", "Sb", "Sb", "Ga", "Ga", "Ga", "Ga", "As", "As", "As", "As", "Ga", "Ga", "Ga", "Ga", "Sb", "Sb", "Sb", "Sb", "Ga", "Ga", "Ga", "Ga", "As", "As", "As", "As", "Ga", "Ga", "Ga", "Ga", "Sb", "Sb", "Sb", "Sb", "Ga", "Ga", "Ga", "Ga", "As", "As", "As", "As", "Ga", "Ga", "Ga", "Ga", "Sb", "Sb", "Sb", "Sb", "Ga", "Ga", "Mg", "Ga", "Ga", "As", "As", "As", "As", "Mg", "Mg", "Mg", "Mg", "Mg", "Mg", "Mg", "Mg", "Au", "Au", "Au", "Au", "Mg", "Mg", "Mg", "Mg", "Mg", "Mg", "Mg", "Mg", "Au", "Au", "Au", "Au", "Mg", "Mg", "Mg", "Mg", "Mg", "Mg", "Mg", "Mg", "Au", "Au", "Au", "Au", "Mg", "Mg", "Mg", "Mg", "Mg", "Mg"], "cartesian_positions_angstrom": [[1.369, 8.365, -17.62], [1.385, 4.188, -17.619], [3.973, 8.366, -16.96], [3.984, 4.191, -16.926], [8.219, 6.272, -16.913], [8.218, 2.107, -16.913], [5.554, 2.087, -16.365], [5.557, 6.291, -16.363], [2.403, 6.279, -15.604], [2.403, 2.099, -15.603], [8.03, 8.361, -14.851], [8.061, 4.189, -14.809], [4.704, 8.363, -14.164], [4.693, 4.186, -14.141], [6.429, 2.114, -13.893], [6.426, 6.256, -13.887], [2.099, 8.355, -13.441], [2.104, 4.178, -13.412], [2.075, 2.082, -11.916], [2.078, 6.28, -11.919], [6.27, 1.262, -11.58], [6.272, 7.113, -11.575], [4.149, 2.076, -10.266], [4.152, 6.283, -10.268], [0.02, 2.065, -10.251], [0.021, 6.294, -10.254], [4.189, 4.18, -8.69], [8.328, 4.18, -8.694], [4.102, 8.354, -8.653], [0.082, 8.354, -8.636], [6.266, 8.355, -7.33], [6.261, 4.18, -7.291], [2.094, 0.005, -7.213], [2.084, 4.18, -7.313], [6.263, 6.287, -5.923], [6.263, 2.073, -5.923], [2.088, 6.248, -5.898], [2.088, 2.114, -5.898], [8.351, 6.264, -4.326], [0.0, 2.088, -4.326], [4.176, 6.264, -4.326], [4.176, 2.088, -4.326], [0.0, 0.0, -2.748], [0.0, 4.176, -2.748], [4.176, 0.0, -2.748], [4.176, 4.176, -2.748], [6.264, 8.351, -1.374], [6.264, 4.176, -1.374], [2.088, 0.0, -1.374], [2.088, 4.176, -1.374], [6.264, 6.264, 0.0], [6.264, 2.088, 0.0], [2.088, 6.264, 0.0], [2.088, 2.088, 0.0], [8.351, 6.264, 1.579], [0.0, 2.088, 1.579], [4.176, 6.264, 1.579], [4.176, 2.088, 1.579], [0.0, 0.0, 3.158], [0.0, 4.176, 3.158], [4.176, 0.0, 3.158], [4.176, 4.176, 3.158], [6.264, 8.351, 4.531], [6.264, 4.176, 4.531], [2.088, 0.0, 4.531], [2.088, 4.176, 4.531], [6.22, 6.265, 5.911], [6.266, 2.089, 5.808], [2.116, 6.265, 5.926], [2.156, 2.089, 5.914], [8.31, 6.253, 7.444], [8.284, 2.081, 7.466], [4.195, 6.258, 7.573], [4.324, 2.082, 7.602], [8.17, 8.29, 9.074], [8.163, 4.219, 9.078], [2.133, 2.076, 9.247], [4.273, 4.26, 9.295], [4.28, 8.254, 9.298], [1.943, 4.264, 10.519], [1.947, 8.238, 10.519], [6.35, 8.341, 10.83], [6.34, 4.179, 10.832], [0.176, 6.254, 11.468], [0.11, 2.072, 11.544], [5.228, 6.254, 12.484], [5.22, 2.077, 12.49], [2.105, 4.144, 13.163], [2.105, 0.01, 13.163], [7.308, 4.174, 13.619], [7.308, 8.331, 13.621], [0.534, 6.254, 14.209], [0.516, 2.078, 14.246], [4.687, 8.342, 14.308], [4.687, 4.166, 14.31], [3.113, 6.253, 15.033], [3.113, 2.078, 15.049], [6.297, 6.252, 15.701], [6.294, 2.076, 15.701], [0.874, 8.331, 16.214], [0.873, 4.171, 16.213], [4.065, 8.337, 17.015], [4.065, 4.164, 17.017], [6.664, 8.34, 17.629], [6.664, 4.166, 17.626], [2.491, 6.252, 17.701], [2.495, 2.075, 17.709], [8.234, 6.252, 18.287], [8.236, 2.076, 18.28], [5.091, 6.251, 19.031], [5.094, 2.072, 19.03], [2.048, 8.336, 19.54], [2.046, 4.163, 19.538], [7.264, 8.339, 20.312], [7.265, 4.162, 20.306], [4.658, 8.339, 20.898], [4.657, 4.163, 20.89], [0.474, 6.249, 20.98], [0.475, 2.078, 20.977], [3.084, 6.248, 21.539], [3.084, 2.077, 21.538], [6.232, 6.242, 22.323], [6.233, 2.083, 22.323], [0.956, 8.338, 22.825], [0.95, 4.161, 22.844]]}, "structure_relaxed_in_r2scan": {"lattice_angstrom": [[8.351, 0.0, 0.0], [0.0, 8.351, 0.0], [2.771, -0.026, 41.194]], "species": ["Mg", "Mg", "Au", "Au", "Au", "Au", "Mg", "Mg", "Mg", "Mg", "Mg", "Mg", "Mg", "Mg", "As", "As", "As", "As", "Ga", "Ga", "Ga", "Ga", "Sb", "Sb", "Sb", "Sb", "Ga", "Ga", "Ga", "Ga", "As", "As", "As", "As", "Ga", "Ga", "Ga", "Ga", "Sb", "Sb", "Sb", "Sb", "Ga", "Ga", "Ga", "Ga", "As", "As", "As", "As", "Ga", "Ga", "Ga", "Ga", "Sb", "Sb", "Sb", "Sb", "Ga", "Ga", "Ga", "Ga", "As", "As", "As", "As", "Ga", "Ga", "Ga", "Ga", "Sb", "Sb", "Sb", "Sb", "Ga", "Ga", "Mg", "Ga", "Ga", "As", "As", "As", "As", "Mg", "Mg", "Mg", "Mg", "Mg", "Mg", "Mg", "Mg", "Au", "Au", "Au", "Au", "Mg", "Mg", "Mg", "Mg", "Mg", "Mg", "Mg", "Mg", "Au", "Au", "Au", "Au", "Mg", "Mg", "Mg", "Mg", "Mg", "Mg", "Mg", "Mg", "Au", "Au", "Au", "Au", "Mg", "Mg", "Mg", "Mg", "Mg", "Mg"], "cartesian_positions_angstrom": [[1.342, 8.367, -17.656], [1.371, 4.19, -17.657], [3.946, 8.366, -16.965], [3.973, 4.191, -16.93], [8.219, 6.266, -16.89], [8.217, 2.116, -16.889], [5.546, 2.085, -16.393], [5.547, 6.296, -16.394], [2.388, 6.284, -15.618], [2.388, 2.099, -15.616], [8.051, 8.363, -14.859], [8.089, 4.19, -14.801], [4.7, 8.364, -14.21], [4.704, 4.189, -14.168], [6.427, 2.112, -13.912], [6.426, 6.264, -13.912], [2.098, 8.36, -13.414], [2.115, 4.183, -13.397], [2.083, 2.084, -11.912], [2.083, 6.283, -11.913], [6.271, 1.256, -11.596], [6.27, 7.114, -11.595], [4.158, 2.084, -10.271], [4.159, 6.278, -10.272], [0.019, 2.072, -10.261], [0.018, 6.29, -10.262], [4.191, 4.181, -8.7], [8.329, 4.181, -8.704], [4.095, 8.356, -8.666], [0.1, 8.356, -8.648], [6.268, 8.354, -7.343], [6.262, 4.179, -7.293], [2.1, 0.004, -7.204], [2.085, 4.18, -7.316], [6.264, 6.288, -5.932], [6.264, 2.069, -5.933], [2.088, 6.24, -5.902], [2.088, 2.118, -5.902], [8.351, 6.264, -4.326], [0.0, 2.088, -4.326], [4.176, 6.264, -4.326], [4.176, 2.088, -4.326], [0.0, 0.0, -2.748], [0.0, 4.176, -2.748], [4.176, 0.0, -2.748], [4.176, 4.176, -2.748], [6.264, 8.351, -1.374], [6.264, 4.176, -1.374], [2.088, 0.0, -1.374], [2.088, 4.176, -1.374], [6.264, 6.264, 0.0], [6.264, 2.088, 0.0], [2.088, 6.264, 0.0], [2.088, 2.088, 0.0], [8.351, 6.264, 1.579], [0.0, 2.088, 1.579], [4.176, 6.264, 1.579], [4.176, 2.088, 1.579], [0.0, 0.0, 3.158], [0.0, 4.176, 3.158], [4.176, 0.0, 3.158], [4.176, 4.176, 3.158], [6.264, 8.351, 4.531], [6.264, 4.176, 4.531], [2.088, 0.0, 4.531], [2.088, 4.176, 4.531], [6.219, 6.263, 5.919], [6.263, 2.088, 5.817], [2.108, 6.264, 5.931], [2.152, 2.088, 5.926], [8.313, 6.259, 7.444], [8.295, 2.085, 7.455], [4.18, 6.26, 7.561], [4.305, 2.084, 7.568], [8.154, 8.301, 9.083], [8.151, 4.217, 9.086], [2.143, 2.082, 9.285], [4.271, 4.251, 9.282], [4.274, 8.266, 9.283], [1.928, 4.279, 10.528], [1.929, 8.235, 10.527], [6.313, 8.344, 10.863], [6.308, 4.172, 10.865], [0.169, 6.256, 11.519], [0.099, 2.079, 11.604], [5.216, 6.256, 12.514], [5.216, 2.08, 12.531], [2.115, 4.143, 13.173], [2.118, 0.015, 13.172], [7.272, 4.177, 13.641], [7.272, 8.333, 13.639], [0.517, 6.256, 14.219], [0.502, 2.078, 14.262], [4.656, 8.341, 14.32], [4.655, 4.17, 14.319], [3.078, 6.254, 15.08], [3.082, 2.079, 15.098], [6.303, 6.256, 15.757], [6.303, 2.076, 15.758], [0.898, 8.333, 16.255], [0.898, 4.175, 16.255], [4.113, 8.339, 17.037], [4.11, 4.169, 17.042], [6.732, 8.339, 17.604], [6.733, 4.168, 17.599], [2.543, 6.254, 17.75], [2.549, 2.077, 17.758], [8.271, 6.255, 18.317], [8.272, 2.076, 18.305], [5.129, 6.258, 19.062], [5.133, 2.073, 19.061], [2.06, 8.339, 19.559], [2.052, 4.167, 19.556], [7.254, 8.341, 20.315], [7.254, 4.165, 20.304], [4.631, 8.341, 20.898], [4.634, 4.165, 20.886], [0.447, 6.25, 21.0], [0.448, 2.08, 20.994], [3.069, 6.249, 21.545], [3.069, 2.08, 21.542], [6.249, 6.245, 22.302], [6.25, 2.085, 22.302], [0.981, 8.342, 22.795], [0.981, 4.163, 22.82]]}}, {"contact_face": "(001)", "contact_strains_percent": [3.1, -6.4], "area_angstrom2": 104.6, "formula": "As24Au28Ga42Mg64Sb24", "electron_barrier_eV": -0.05, "hole_barrier_eV": 0.46, "interface_energy_J_per_m2": 0.41, "k_mesh": [4, 2, 1], "largest_force_eV_per_angstrom": 0.031, "relaxation_settled": true, "thickest_mixed_layer_angstrom": 1.3, "contact_atoms": 92, "contact_atoms_over_3.6_angstrom_from_the_semiconductors": 63, "structure_from_the_learned_potential": {"lattice_angstrom": [[8.351, 0.0, 0.0], [0.0, 12.527, 0.0], [-2.092, 0.793, 39.342]], "species": ["Mg", "Mg", "Mg", "Mg", "Mg", "Mg", "Mg", "Mg", "Au", "Au", "Au", "Au", "Mg", "Mg", "Mg", "Mg", "Mg", "Mg", "Mg", "Sb", "Sb", "Sb", "Sb", "Sb", "Sb", "Ga", "Ga", "Ga", "Ga", "Ga", "Ga", "As", "As", "As", "As", "As", "As", "Ga", "Ga", "Ga", "Ga", "Ga", "Ga", "Sb", "Sb", "Sb", "Sb", "Sb", "Sb", "Ga", "Ga", "Ga", "Ga", "Ga", "Ga", "As", "As", "As", "As", "As", "As", "Ga", "Ga", "Ga", "Ga", "Ga", "Ga", "Sb", "Sb", "Sb", "Sb", "Sb", "Sb", "Ga", "Ga", "Ga", "Ga", "Ga", "Ga", "As", "As", "As", "As", "As", "As", "Ga", "Ga", "Ga", "Ga", "Ga", "Ga", "Sb", "Sb", "Sb", "Sb", "Sb", "Sb", "Ga", "Ga", "Ga", "Ga", "Ga", "Ga", "Mg", "As", "As", "As", "As", "As", "As", "Mg", "Mg", "Mg", "Mg", "Mg", "Mg", "Mg", "Mg", "Au", "Au", "Au", "Au", "Mg", "Mg", "Mg", "Mg", "Mg", "Mg", "Mg", "Mg", "Au", "Au", "Au", "Au", "Mg", "Mg", "Mg", "Mg", "Mg", "Mg", "Mg", "Mg", "Au", "Au", "Au", "Au", "Mg", "Mg", "Mg", "Mg", "Mg", "Mg", "Mg", "Mg", "Au", "Au", "Au", "Au", "Mg", "Mg", "Mg", "Mg", "Mg", "Mg", "Mg", "Mg", "Au", "Au", "Au", "Au", "Mg", "Mg", "Mg", "Mg", "Mg", "Mg", "Mg", "Mg", "Au", "Au", "Au", "Au"], "cartesian_positions_angstrom": [[2.093, 12.436, -14.567], [6.269, 12.432, -14.564], [2.093, 6.591, -14.45], [6.27, 6.566, -14.445], [4.172, 4.644, -13.156], [0.015, 4.642, -13.158], [4.141, 10.266, -13.398], [0.05, 10.266, -13.398], [0.006, 7.491, -13.118], [4.181, 7.492, -13.119], [0.004, 0.516, -13.01], [4.184, 0.516, -13.012], [2.092, 2.313, -12.634], [6.267, 2.341, -12.554], [6.271, 8.434, -11.547], [2.095, 8.126, -11.362], [6.27, 11.968, -11.461], [2.092, 12.044, -11.412], [2.091, 4.452, -10.46], [4.192, 2.172, -10.459], [8.333, 2.164, -10.457], [8.192, 6.271, -10.406], [4.339, 6.279, -10.407], [4.156, 10.357, -10.334], [0.024, 10.351, -10.333], [4.171, 0.057, -8.742], [8.363, 0.052, -8.74], [8.214, 4.182, -8.657], [4.311, 4.191, -8.657], [0.016, 8.282, -8.629], [4.176, 8.288, -8.628], [6.266, 0.006, -7.347], [6.262, 4.169, -7.187], [6.271, 8.357, -7.27], [2.091, 12.54, -7.332], [2.087, 4.19, -7.353], [2.095, 8.338, -7.263], [6.264, 10.464, -5.912], [6.263, 2.031, -5.886], [6.263, 6.303, -5.872], [2.088, 10.459, -5.912], [2.088, 2.091, -5.93], [2.088, 6.252, -5.907], [0.0, 10.439, -4.326], [8.351, 2.088, -4.326], [0.0, 6.264, -4.326], [4.176, 10.439, -4.326], [4.176, 2.088, -4.326], [4.176, 6.264, -4.326], [0.0, 0.0, -2.748], [8.351, 4.176, -2.748], [8.351, 8.351, -2.748], [4.176, 12.527, -2.748], [4.176, 4.176, -2.748], [4.176, 8.351, -2.748], [6.264, 0.0, -1.374], [6.264, 4.176, -1.374], [6.264, 8.351, -1.374], [2.088, 12.527, -1.374], [2.088, 4.176, -1.374], [2.088, 8.351, -1.374], [6.264, 10.439, 0.0], [6.264, 2.088, 0.0], [6.264, 6.264, 0.0], [2.088, 10.439, 0.0], [2.088, 2.088, 0.0], [2.088, 6.264, 0.0], [0.0, 10.439, 1.579], [8.351, 2.088, 1.579], [0.0, 6.264, 1.579], [4.176, 10.439, 1.579], [4.176, 2.088, 1.579], [4.176, 6.264, 1.579], [0.0, 0.0, 3.158], [8.351, 4.176, 3.158], [8.351, 8.351, 3.158], [4.176, 12.527, 3.158], [4.176, 4.176, 3.158], [4.176, 8.351, 3.158], [6.264, 0.0, 4.531], [6.264, 4.176, 4.531], [6.264, 8.351, 4.531], [2.088, 12.527, 4.531], [2.088, 4.176, 4.531], [2.088, 8.351, 4.531], [6.262, 10.434, 5.856], [6.263, 2.095, 5.962], [6.261, 6.276, 5.903], [2.086, 10.456, 5.846], [2.087, 2.1, 5.951], [2.086, 6.222, 5.898], [4.171, 6.253, 7.481], [8.352, 6.256, 7.48], [4.168, 10.422, 7.467], [0.002, 10.423, 7.468], [0.005, 2.115, 7.592], [4.17, 2.115, 7.592], [0.856, 8.316, 8.838], [3.321, 8.314, 8.841], [0.015, 4.242, 9.177], [4.165, 4.24, 9.18], [0.071, 12.496, 9.102], [4.107, 12.496, 9.101], [6.262, 9.742, 9.706], [6.266, 4.366, 10.648], [6.263, 12.308, 10.564], [2.089, 4.457, 10.662], [2.089, 12.416, 10.64], [8.276, 8.654, 11.107], [4.25, 8.656, 11.11], [2.088, 6.999, 11.475], [6.264, 6.89, 11.494], [6.263, 2.031, 11.966], [2.086, 2.116, 11.985], [0.061, 11.166, 12.084], [4.119, 11.171, 12.085], [8.328, 4.353, 12.839], [4.202, 4.353, 12.84], [-0.001, 7.235, 13.404], [4.176, 7.235, 13.403], [4.182, 1.711, 13.744], [-0.005, 1.712, 13.745], [6.267, 12.361, 14.129], [2.089, 12.384, 14.148], [2.09, 6.004, 14.539], [6.264, 6.023, 14.575], [2.091, 9.125, 13.934], [6.267, 9.121, 13.954], [6.266, 2.774, 15.361], [2.091, 2.773, 15.364], [0.003, 4.578, 15.748], [0.005, 10.678, 14.893], [4.177, 4.579, 15.751], [4.174, 10.68, 14.889], [-0.002, 0.56, 16.322], [0.013, 7.87, 16.077], [4.182, 0.562, 16.321], [4.166, 7.874, 16.077], [6.267, 5.272, 17.363], [6.262, 10.743, 16.825], [2.089, 5.29, 17.35], [2.094, 10.745, 16.829], [6.266, 1.218, 17.944], [6.265, 7.944, 17.837], [2.091, 1.197, 17.945], [2.09, 7.953, 17.853], [0.012, 3.179, 18.309], [-0.0, 9.543, 18.634], [4.169, 3.18, 18.311], [4.181, 9.539, 18.647], [-0.002, 0.134, 19.523], [0.006, 6.44, 19.266], [4.183, 0.135, 19.528], [4.175, 6.437, 19.263], [6.264, 4.793, 20.014], [6.265, 10.888, 19.854], [2.092, 4.78, 19.998], [2.093, 10.893, 19.852], [6.265, 2.146, 20.552], [6.263, 8.136, 20.554], [2.09, 2.136, 20.553], [2.091, 8.142, 20.561], [0.005, 4.212, 21.666], [0.003, 10.228, 21.508], [4.174, 4.209, 21.678], [4.178, 10.238, 21.536], [0.002, 1.507, 22.193], [0.002, 7.54, 22.153], [4.179, 1.502, 22.194], [4.178, 7.544, 22.158], [6.261, 5.916, 22.964], [6.269, 12.18, 22.581], [2.097, 5.919, 22.967], [2.089, 12.18, 22.583], [6.262, 2.836, 23.844], [6.265, 9.019, 23.516], [2.096, 2.836, 23.845], [2.093, 9.02, 23.518], [0.003, 4.674, 24.465], [0.003, 10.678, 24.133], [4.178, 4.658, 24.513], [4.18, 10.652, 24.199]]}, "structure_relaxed_in_r2scan": {"lattice_angstrom": [[8.351, 0.0, 0.0], [0.0, 12.527, 0.0], [-2.09, 0.815, 39.38]], "species": ["Mg", "Mg", "Mg", "Mg", "Mg", "Mg", "Mg", "Mg", "Au", "Au", "Au", "Au", "Mg", "Mg", "Mg", "Mg", "Mg", "Mg", "Mg", "Sb", "Sb", "Sb", "Sb", "Sb", "Sb", "Ga", "Ga", "Ga", "Ga", "Ga", "Ga", "As", "As", "As", "As", "As", "As", "Ga", "Ga", "Ga", "Ga", "Ga", "Ga", "Sb", "Sb", "Sb", "Sb", "Sb", "Sb", "Ga", "Ga", "Ga", "Ga", "Ga", "Ga", "As", "As", "As", "As", "As", "As", "Ga", "Ga", "Ga", "Ga", "Ga", "Ga", "Sb", "Sb", "Sb", "Sb", "Sb", "Sb", "Ga", "Ga", "Ga", "Ga", "Ga", "Ga", "As", "As", "As", "As", "As", "As", "Ga", "Ga", "Ga", "Ga", "Ga", "Ga", "Sb", "Sb", "Sb", "Sb", "Sb", "Sb", "Ga", "Ga", "Ga", "Ga", "Ga", "Ga", "Mg", "As", "As", "As", "As", "As", "As", "Mg", "Mg", "Mg", "Mg", "Mg", "Mg", "Mg", "Mg", "Au", "Au", "Au", "Au", "Mg", "Mg", "Mg", "Mg", "Mg", "Mg", "Mg", "Mg", "Au", "Au", "Au", "Au", "Mg", "Mg", "Mg", "Mg", "Mg", "Mg", "Mg", "Mg", "Au", "Au", "Au", "Au", "Mg", "Mg", "Mg", "Mg", "Mg", "Mg", "Mg", "Mg", "Au", "Au", "Au", "Au", "Mg", "Mg", "Mg", "Mg", "Mg", "Mg", "Mg", "Mg", "Au", "Au", "Au", "Au", "Mg", "Mg", "Mg", "Mg", "Mg", "Mg", "Mg", "Mg", "Au", "Au", "Au", "Au"], "cartesian_positions_angstrom": [[2.09, 12.436, -14.557], [6.266, 12.417, -14.554], [2.091, 6.58, -14.476], [6.267, 6.571, -14.462], [4.172, 4.664, -13.173], [0.009, 4.664, -13.177], [4.119, 10.249, -13.373], [0.063, 10.251, -13.373], [0.014, 7.482, -13.13], [4.168, 7.479, -13.128], [0.001, 0.541, -13.009], [4.181, 0.541, -13.007], [2.09, 2.333, -12.658], [6.266, 2.363, -12.559], [6.267, 8.41, -11.59], [2.089, 8.102, -11.393], [6.268, 11.983, -11.432], [2.088, 12.081, -11.374], [2.088, 4.495, -10.508], [4.192, 2.155, -10.482], [8.337, 2.154, -10.48], [8.185, 6.288, -10.417], [4.344, 6.288, -10.416], [4.151, 10.35, -10.345], [0.029, 10.347, -10.342], [4.166, 0.048, -8.747], [8.364, 0.046, -8.746], [8.214, 4.193, -8.671], [4.311, 4.193, -8.67], [0.019, 8.279, -8.635], [4.159, 8.281, -8.636], [6.264, 0.007, -7.336], [6.263, 4.167, -7.182], [6.264, 8.356, -7.272], [2.089, 12.542, -7.32], [2.087, 4.189, -7.347], [2.089, 8.346, -7.246], [6.264, 10.458, -5.917], [6.264, 2.033, -5.889], [6.264, 6.303, -5.88], [2.088, 10.461, -5.912], [2.088, 2.1, -5.934], [2.088, 6.247, -5.911], [0.0, 10.439, -4.326], [8.351, 2.088, -4.326], [0.0, 6.264, -4.326], [4.176, 10.439, -4.326], [4.176, 2.088, -4.326], [4.176, 6.264, -4.326], [0.0, 0.0, -2.748], [8.351, 4.176, -2.748], [8.351, 8.351, -2.748], [4.176, 12.527, -2.748], [4.176, 4.176, -2.748], [4.176, 8.351, -2.748], [6.264, 0.0, -1.374], [6.264, 4.176, -1.374], [6.264, 8.351, -1.374], [2.088, 12.527, -1.374], [2.088, 4.176, -1.374], [2.088, 8.351, -1.374], [6.264, 10.439, 0.0], [6.264, 2.088, 0.0], [6.264, 6.264, 0.0], [2.088, 10.439, 0.0], [2.088, 2.088, 0.0], [2.088, 6.264, 0.0], [0.0, 10.439, 1.579], [8.351, 2.088, 1.579], [0.0, 6.264, 1.579], [4.176, 10.439, 1.579], [4.176, 2.088, 1.579], [4.176, 6.264, 1.579], [0.0, 0.0, 3.158], [8.351, 4.176, 3.158], [8.351, 8.351, 3.158], [4.176, 12.527, 3.158], [4.176, 4.176, 3.158], [4.176, 8.351, 3.158], [6.264, 0.0, 4.531], [6.264, 4.176, 4.531], [6.264, 8.351, 4.531], [2.088, 12.527, 4.531], [2.088, 4.176, 4.531], [2.088, 8.351, 4.531], [6.262, 10.43, 5.865], [6.262, 2.095, 5.961], [6.262, 6.275, 5.902], [2.086, 10.46, 5.841], [2.086, 2.098, 5.958], [2.086, 6.218, 5.897], [4.173, 6.262, 7.47], [8.349, 6.263, 7.472], [4.161, 10.431, 7.442], [0.01, 10.433, 7.444], [0.0, 2.125, 7.581], [4.173, 2.125, 7.58], [0.843, 8.336, 8.827], [3.329, 8.335, 8.826], [0.011, 4.253, 9.171], [4.161, 4.253, 9.17], [0.062, 12.495, 9.079], [4.112, 12.494, 9.077], [6.263, 9.726, 9.803], [6.26, 4.37, 10.615], [6.261, 12.297, 10.512], [2.086, 4.466, 10.624], [2.088, 12.433, 10.585], [8.299, 8.655, 11.112], [4.227, 8.656, 11.109], [2.088, 6.964, 11.519], [6.262, 6.874, 11.508], [6.266, 2.025, 11.925], [2.083, 2.118, 11.945], [0.098, 11.166, 12.094], [4.077, 11.165, 12.092], [8.317, 4.333, 12.907], [4.209, 4.336, 12.905], [-0.01, 7.225, 13.412], [4.184, 7.228, 13.411], [4.182, 1.699, 13.701], [-0.007, 1.697, 13.701], [6.264, 12.366, 14.109], [2.087, 12.407, 14.157], [2.09, 6.018, 14.596], [6.261, 6.033, 14.632], [2.087, 9.12, 13.991], [6.263, 9.122, 14.006], [6.266, 2.758, 15.35], [2.086, 2.761, 15.353], [0.0, 4.544, 15.807], [0.002, 10.685, 14.933], [4.177, 4.539, 15.805], [4.174, 10.689, 14.928], [-0.007, 0.583, 16.328], [0.01, 7.903, 16.098], [4.182, 0.586, 16.33], [4.166, 7.912, 16.096], [6.264, 5.277, 17.402], [6.261, 10.767, 16.893], [2.089, 5.296, 17.384], [2.09, 10.769, 16.894], [6.265, 1.218, 17.928], [6.262, 7.942, 17.836], [2.087, 1.198, 17.923], [2.089, 7.95, 17.85], [0.012, 3.167, 18.346], [-0.002, 9.527, 18.677], [4.165, 3.168, 18.348], [4.178, 9.523, 18.69], [-0.005, 0.126, 19.523], [0.004, 6.432, 19.324], [4.182, 0.127, 19.531], [4.173, 6.43, 19.322], [6.261, 4.785, 20.054], [6.258, 10.889, 19.922], [2.091, 4.766, 20.034], [2.093, 10.896, 19.919], [6.264, 2.134, 20.573], [6.262, 8.139, 20.567], [2.088, 2.119, 20.572], [2.09, 8.148, 20.571], [0.004, 4.171, 21.678], [0.0, 10.25, 21.54], [4.172, 4.172, 21.696], [4.176, 10.262, 21.58], [-0.0, 1.476, 22.203], [0.001, 7.581, 22.158], [4.177, 1.464, 22.207], [4.176, 7.585, 22.172], [6.259, 5.93, 22.911], [6.27, 12.177, 22.615], [2.094, 5.932, 22.912], [2.082, 12.176, 22.618], [6.256, 2.836, 23.87], [6.269, 9.036, 23.54], [2.097, 2.834, 23.87], [2.084, 9.036, 23.542], [0.002, 4.684, 24.477], [0.001, 10.713, 24.158], [4.176, 4.675, 24.534], [4.177, 10.66, 24.253]]}}, {"contact_face": "(010)", "contact_strains_percent": [3.1, -0.5], "area_angstrom2": 104.6, "formula": "As24Au24Ga48Mg51Sb30", "electron_barrier_eV": 0.01, "hole_barrier_eV": 0.4, "interface_energy_J_per_m2": 0.55, "rough_electron_barriers_at_the_semiconductors_upper_and_lower_faces_from_the_field_in_its_middle_eV": [0.1, -0.07], "depth_of_the_deepest_atom_whose_bonding_differs_from_the_bulks_angstrom": 4.5, "k_mesh": [4, 2, 1], "largest_force_eV_per_angstrom": 0.055, "relaxation_settled": true, "thickest_mixed_layer_angstrom": 0.2, "contact_atoms": 75, "contact_atoms_over_3.6_angstrom_from_the_semiconductors": 48, "structure_from_the_learned_potential": {"lattice_angstrom": [[8.351, 0.0, 0.0], [0.0, 12.527, 0.0], [1.736, 1.223, 39.465]], "species": ["Mg", "Mg", "Mg", "Mg", "Mg", "Au", "Mg", "Au", "Au", "Mg", "Mg", "Au", "Au", "Mg", "Mg", "Au", "Mg", "Mg", "Mg", "Au", "Mg", "Mg", "Au", "Mg", "Mg", "Sb", "Sb", "Sb", "Sb", "Mg", "Sb", "Sb", "Ga", "Ga", "Ga", "Ga", "Ga", "Ga", "As", "As", "As", "As", "As", "As", "Ga", "Ga", "Ga", "Ga", "Ga", "Ga", "Sb", "Sb", "Sb", "Sb", "Sb", "Sb", "Ga", "Ga", "Ga", "Ga", "Ga", "Ga", "As", "As", "As", "As", "As", "As", "Ga", "Ga", "Ga", "Ga", "Ga", "Ga", "Sb", "Sb", "Sb", "Sb", "Sb", "Sb", "Ga", "Ga", "Ga", "Ga", "Ga", "Ga", "As", "As", "As", "As", "As", "As", "Ga", "Ga", "Ga", "Ga", "Ga", "Ga", "Sb", "Sb", "Sb", "Sb", "Sb", "Sb", "Ga", "Ga", "Ga", "Ga", "Ga", "Ga", "As", "As", "As", "As", "As", "As", "Ga", "Ga", "Ga", "Ga", "Ga", "Ga", "Sb", "Sb", "Sb", "Sb", "Sb", "Mg", "Sb", "Mg", "Mg", "Mg", "Mg", "Mg", "Mg", "Au", "Au", "Au", "Au", "Mg", "Mg", "Au", "Au", "Mg", "Au", "Mg", "Mg", "Au", "Mg", "Mg", "Mg", "Mg", "Mg", "Au", "Au", "Au", "Au", "Mg", "Mg", "Mg", "Mg", "Mg", "Mg", "Mg", "Mg", "Au", "Au", "Mg", "Mg", "Au", "Au", "Mg", "Mg", "Mg", "Mg", "Mg", "Mg"], "cartesian_positions_angstrom": [[7.59, 11.582, -15.387], [1.46, 3.414, -14.934], [1.232, 9.162, -15.09], [6.786, 2.264, -14.822], [4.305, 0.236, -14.875], [3.808, 10.024, -14.895], [4.533, 5.792, -14.799], [1.898, 6.496, -14.743], [1.564, 0.537, -14.769], [6.32, 8.528, -14.817], [7.557, 5.37, -14.617], [4.144, 3.128, -14.666], [7.974, 10.147, -13.051], [3.587, 8.036, -13.048], [5.427, 10.936, -12.878], [8.303, 3.299, -12.771], [0.292, 7.582, -12.805], [8.083, 0.451, -12.719], [2.549, 1.897, -12.573], [5.457, 1.165, -12.605], [2.245, 11.04, -12.806], [2.002, 5.165, -12.289], [6.034, 6.635, -12.594], [5.583, 3.936, -12.321], [6.33, 8.72, -10.843], [4.058, 6.247, -10.522], [8.216, 6.229, -10.397], [0.244, 2.056, -10.261], [4.001, 10.45, -10.37], [6.281, 12.488, -10.277], [4.091, 2.091, -10.223], [0.24, 10.5, -10.311], [4.081, 8.305, -8.744], [4.219, 4.253, -8.712], [0.06, 8.307, -8.716], [8.325, 4.176, -8.7], [0.157, 0.006, -8.571], [4.046, 12.503, -8.608], [6.267, -0.011, -7.305], [6.269, 4.197, -7.296], [6.242, 8.354, -7.373], [2.115, 12.523, -7.125], [2.096, 4.223, -7.336], [2.08, 8.321, -7.277], [6.259, 10.413, -5.929], [6.258, 2.104, -5.916], [6.264, 6.289, -5.92], [2.091, 10.382, -5.865], [2.093, 2.178, -5.886], [2.087, 6.246, -5.893], [0.0, 10.439, -4.326], [8.351, 2.088, -4.326], [0.0, 6.264, -4.326], [4.176, 10.439, -4.326], [4.176, 2.088, -4.326], [4.176, 6.264, -4.326], [0.0, 0.0, -2.748], [8.351, 4.176, -2.748], [8.351, 8.351, -2.748], [4.176, 12.527, -2.748], [4.176, 4.176, -2.748], [4.176, 8.351, -2.748], [6.264, 0.0, -1.374], [6.264, 4.176, -1.374], [6.264, 8.351, -1.374], [2.088, 12.527, -1.374], [2.088, 4.176, -1.374], [2.088, 8.351, -1.374], [6.264, 10.439, 0.0], [6.264, 2.088, 0.0], [6.264, 6.264, 0.0], [2.088, 10.439, 0.0], [2.088, 2.088, 0.0], [2.088, 6.264, 0.0], [0.0, 10.439, 1.579], [8.351, 2.088, 1.579], [0.0, 6.264, 1.579], [4.176, 10.439, 1.579], [4.176, 2.088, 1.579], [4.176, 6.264, 1.579], [0.0, 0.0, 3.158], [8.351, 4.176, 3.158], [8.351, 8.351, 3.158], [4.176, 12.527, 3.158], [4.176, 4.176, 3.158], [4.176, 8.351, 3.158], [6.264, 0.0, 4.531], [6.264, 4.176, 4.531], [6.264, 8.351, 4.531], [2.088, 12.527, 4.531], [2.088, 4.176, 4.531], [2.088, 8.351, 4.531], [6.259, 10.425, 5.901], [6.259, 2.097, 5.879], [6.264, 6.27, 5.927], [2.089, 10.428, 5.902], [2.089, 2.098, 5.894], [2.084, 6.267, 5.928], [8.339, 2.124, 7.452], [4.184, 2.101, 7.468], [-0.002, 10.373, 7.477], [4.175, 10.406, 7.495], [4.175, 6.277, 7.527], [-0.002, 6.269, 7.54], [-0.022, -0.007, 8.924], [4.211, -0.001, 9.009], [4.181, 4.168, 9.076], [8.301, 4.167, 9.105], [4.203, 8.355, 9.144], [0.005, 8.341, 9.163], [2.05, 0.031, 10.268], [6.322, -0.014, 10.354], [2.076, 4.109, 10.446], [6.215, 4.168, 10.523], [6.27, 8.352, 10.577], [2.12, 8.345, 10.567], [2.142, 10.622, 11.756], [1.983, 1.999, 11.769], [6.271, 2.016, 11.796], [6.422, 10.51, 11.844], [2.065, 6.108, 11.887], [6.18, 6.248, 11.969], [4.097, 1.451, 13.279], [4.286, 11.039, 13.33], [8.309, 2.065, 13.457], [0.139, 10.681, 13.517], [8.31, 6.183, 13.572], [1.858, 8.407, 13.671], [4.094, 6.119, 13.698], [2.984, 3.877, 15.465], [6.046, 1.624, 15.584], [0.646, 0.321, 15.581], [6.282, 7.283, 15.68], [8.207, 3.942, 15.515], [3.026, 10.749, 15.884], [3.574, 8.069, 15.802], [3.364, 1.218, 16.002], [5.706, 11.364, 16.05], [5.555, 4.612, 15.96], [8.113, 9.916, 16.255], [1.133, 6.705, 16.165], [1.551, 4.588, 17.763], [7.463, 2.351, 17.821], [5.267, 9.304, 17.972], [1.426, 11.423, 18.028], [3.992, 6.169, 17.824], [1.769, 1.858, 18.03], [7.755, 7.902, 17.965], [2.101, 8.771, 17.993], [7.184, 12.175, 18.092], [7.163, 5.223, 18.004], [4.667, 3.021, 18.001], [4.102, 12.399, 18.242], [3.416, 1.732, 20.274], [3.604, 7.804, 20.106], [5.616, 11.179, 20.187], [5.732, 4.552, 20.222], [6.144, 1.462, 20.198], [6.266, 7.245, 20.166], [2.98, 10.444, 20.298], [3.024, 4.458, 20.153], [0.968, 0.317, 20.557], [0.969, 6.643, 19.92], [8.102, 9.783, 20.078], [8.471, 3.534, 20.158], [1.19, 10.728, 22.325], [1.612, 5.303, 22.364], [1.989, 2.594, 22.419], [2.086, 8.152, 22.408], [7.688, 1.972, 22.403], [7.72, 7.864, 22.44], [7.028, 11.824, 22.38], [7.275, 5.127, 22.438], [3.956, 12.524, 22.422], [4.379, 6.195, 22.313], [4.944, 3.076, 22.421], [5.243, 9.258, 22.465]]}, "structure_relaxed_in_r2scan": {"lattice_angstrom": [[8.351, 0.0, 0.0], [0.0, 12.527, 0.0], [1.747, 1.213, 39.431]], "species": ["Mg", "Mg", "Mg", "Mg", "Mg", "Au", "Mg", "Au", "Au", "Mg", "Mg", "Au", "Au", "Mg", "Mg", "Au", "Mg", "Mg", "Mg", "Au", "Mg", "Mg", "Au", "Mg", "Mg", "Sb", "Sb", "Sb", "Sb", "Mg", "Sb", "Sb", "Ga", "Ga", "Ga", "Ga", "Ga", "Ga", "As", "As", "As", "As", "As", "As", "Ga", "Ga", "Ga", "Ga", "Ga", "Ga", "Sb", "Sb", "Sb", "Sb", "Sb", "Sb", "Ga", "Ga", "Ga", "Ga", "Ga", "Ga", "As", "As", "As", "As", "As", "As", "Ga", "Ga", "Ga", "Ga", "Ga", "Ga", "Sb", "Sb", "Sb", "Sb", "Sb", "Sb", "Ga", "Ga", "Ga", "Ga", "Ga", "Ga", "As", "As", "As", "As", "As", "As", "Ga", "Ga", "Ga", "Ga", "Ga", "Ga", "Sb", "Sb", "Sb", "Sb", "Sb", "Sb", "Ga", "Ga", "Ga", "Ga", "Ga", "Ga", "As", "As", "As", "As", "As", "As", "Ga", "Ga", "Ga", "Ga", "Ga", "Ga", "Sb", "Sb", "Sb", "Sb", "Sb", "Mg", "Sb", "Mg", "Mg", "Mg", "Mg", "Mg", "Mg", "Au", "Au", "Au", "Au", "Mg", "Mg", "Au", "Au", "Mg", "Au", "Mg", "Mg", "Au", "Mg", "Mg", "Mg", "Mg", "Mg", "Au", "Au", "Au", "Au", "Mg", "Mg", "Mg", "Mg", "Mg", "Mg", "Mg", "Mg", "Au", "Au", "Mg", "Mg", "Au", "Au", "Mg", "Mg", "Mg", "Mg", "Mg", "Mg"], "cartesian_positions_angstrom": [[7.602, 11.594, -15.371], [1.467, 3.446, -14.917], [1.23, 9.17, -15.073], [6.765, 2.281, -14.821], [4.301, 0.27, -14.841], [3.796, 10.073, -14.879], [4.491, 5.786, -14.776], [1.873, 6.509, -14.774], [1.572, 0.556, -14.769], [6.294, 8.548, -14.787], [7.536, 5.38, -14.615], [4.124, 3.138, -14.608], [7.97, 10.145, -13.029], [3.57, 8.058, -13.066], [5.426, 10.962, -12.872], [8.268, 3.363, -12.782], [0.274, 7.572, -12.826], [8.093, 0.452, -12.719], [2.512, 1.929, -12.528], [5.501, 1.19, -12.579], [2.237, 11.065, -12.777], [2.018, 5.167, -12.326], [6.007, 6.653, -12.581], [5.577, 3.963, -12.298], [6.347, 8.757, -10.89], [4.02, 6.255, -10.528], [8.242, 6.216, -10.425], [0.228, 2.014, -10.296], [4.004, 10.463, -10.367], [6.293, 12.47, -10.284], [4.101, 2.053, -10.238], [0.289, 10.476, -10.29], [4.087, 8.302, -8.76], [4.236, 4.235, -8.754], [0.07, 8.278, -8.732], [8.298, 4.15, -8.739], [0.162, -0.01, -8.561], [4.052, 12.503, -8.591], [6.274, -0.017, -7.286], [6.261, 4.19, -7.301], [6.25, 8.339, -7.38], [2.118, 12.519, -7.105], [2.093, 4.211, -7.375], [2.086, 8.31, -7.278], [6.26, 10.394, -5.936], [6.258, 2.103, -5.925], [6.264, 6.283, -5.932], [2.091, 10.366, -5.869], [2.094, 2.188, -5.898], [2.09, 6.226, -5.909], [0.0, 10.439, -4.326], [8.351, 2.088, -4.326], [0.0, 6.264, -4.326], [4.176, 10.439, -4.326], [4.176, 2.088, -4.326], [4.176, 6.264, -4.326], [0.0, 0.0, -2.748], [8.351, 4.176, -2.748], [8.351, 8.351, -2.748], [4.176, 12.527, -2.748], [4.176, 4.176, -2.748], [4.176, 8.351, -2.748], [6.264, 0.0, -1.374], [6.264, 4.176, -1.374], [6.264, 8.351, -1.374], [2.088, 12.527, -1.374], [2.088, 4.176, -1.374], [2.088, 8.351, -1.374], [6.264, 10.439, 0.0], [6.264, 2.088, 0.0], [6.264, 6.264, 0.0], [2.088, 10.439, 0.0], [2.088, 2.088, 0.0], [2.088, 6.264, 0.0], [0.0, 10.439, 1.579], [8.351, 2.088, 1.579], [0.0, 6.264, 1.579], [4.176, 10.439, 1.579], [4.176, 2.088, 1.579], [4.176, 6.264, 1.579], [0.0, 0.0, 3.158], [8.351, 4.176, 3.158], [8.351, 8.351, 3.158], [4.176, 12.527, 3.158], [4.176, 4.176, 3.158], [4.176, 8.351, 3.158], [6.264, 0.0, 4.531], [6.264, 4.176, 4.531], [6.264, 8.351, 4.531], [2.088, 12.527, 4.531], [2.088, 4.176, 4.531], [2.088, 8.351, 4.531], [6.255, 10.425, 5.907], [6.256, 2.096, 5.886], [6.262, 6.269, 5.93], [2.088, 10.428, 5.91], [2.088, 2.096, 5.903], [2.082, 6.266, 5.934], [8.335, 2.127, 7.453], [4.183, 2.103, 7.472], [-0.007, 10.369, 7.475], [4.174, 10.41, 7.497], [4.175, 6.28, 7.524], [-0.008, 6.272, 7.538], [-0.029, -0.009, 8.924], [4.208, 0.002, 9.02], [4.175, 4.173, 9.08], [8.286, 4.17, 9.11], [4.198, 8.356, 9.146], [0.002, 8.341, 9.172], [2.041, 0.027, 10.267], [6.318, -0.01, 10.359], [2.063, 4.115, 10.431], [6.206, 4.183, 10.524], [6.262, 8.354, 10.571], [2.117, 8.339, 10.556], [2.127, 10.606, 11.752], [1.964, 2.004, 11.765], [6.266, 2.026, 11.798], [6.419, 10.513, 11.855], [2.07, 6.1, 11.905], [6.183, 6.26, 11.992], [4.084, 1.433, 13.255], [4.272, 11.065, 13.322], [8.29, 2.08, 13.467], [0.141, 10.669, 13.519], [8.311, 6.182, 13.586], [1.812, 8.396, 13.729], [4.1, 6.111, 13.704], [2.993, 3.864, 15.468], [6.051, 1.635, 15.595], [0.652, 0.292, 15.529], [6.273, 7.308, 15.72], [8.227, 3.958, 15.512], [3.037, 10.735, 15.894], [3.574, 8.054, 15.809], [3.368, 1.189, 15.997], [5.723, 11.397, 16.062], [5.567, 4.617, 15.965], [8.101, 9.918, 16.276], [1.126, 6.698, 16.206], [1.609, 4.578, 17.772], [7.439, 2.393, 17.838], [5.279, 9.313, 17.989], [1.441, 11.418, 18.028], [4.004, 6.18, 17.859], [1.731, 1.836, 18.009], [7.763, 7.912, 17.999], [2.106, 8.784, 17.992], [7.225, 12.217, 18.101], [7.204, 5.234, 18.022], [4.64, 3.022, 18.003], [4.11, 12.416, 18.247], [3.386, 1.709, 20.264], [3.609, 7.845, 20.107], [5.637, 11.191, 20.187], [5.77, 4.52, 20.218], [6.124, 1.482, 20.201], [6.259, 7.225, 20.165], [2.998, 10.463, 20.297], [3.057, 4.428, 20.173], [0.973, 0.329, 20.563], [1.002, 6.631, 19.905], [8.098, 9.787, 20.07], [8.495, 3.53, 20.17], [1.198, 10.73, 22.312], [1.631, 5.3, 22.349], [1.994, 2.606, 22.412], [2.054, 8.154, 22.382], [7.69, 1.971, 22.392], [7.675, 7.894, 22.443], [7.04, 11.835, 22.376], [7.297, 5.146, 22.418], [3.958, 12.535, 22.422], [4.372, 6.208, 22.27], [4.958, 3.092, 22.435], [5.237, 9.26, 22.454]]}}, {"contact_face": "(001)", "contact_strains_percent": [-0.7, -2.8], "area_angstrom2": 104.6, "formula": "As23Au24Ga43Mg52Sb24", "electron_barrier_eV": 0.0, "hole_barrier_eV": 0.41, "interface_energy_J_per_m2": 0.63, "rough_electron_barriers_at_the_semiconductors_upper_and_lower_faces_from_the_field_in_its_middle_eV": [0.12, -0.11], "k_mesh": [4, 2, 1], "largest_force_eV_per_angstrom": 0.061, "relaxation_settled": true, "thickest_mixed_layer_angstrom": 1.0, "contact_atoms": 76, "contact_atoms_over_3.6_angstrom_from_the_semiconductors": 46, "structure_from_the_learned_potential": {"lattice_angstrom": [[4.176, 4.176, 0.0], [-12.527, 12.527, 0.0], [1.44, -3.982, 36.077]], "species": ["Mg", "Mg", "Mg", "Mg", "Mg", "Mg", "Mg", "Au", "Mg", "Au", "Au", "Au", "Mg", "Mg", "Mg", "Ga", "Mg", "Mg", "Sb", "Sb", "Sb", "Sb", "Sb", "Sb", "Ga", "Ga", "Ga", "Ga", "Ga", "Ga", "As", "As", "As", "As", "As", "As", "Ga", "Ga", "Ga", "Ga", "Ga", "Ga", "Sb", "Sb", "Sb", "Sb", "Sb", "Sb", "Ga", "Ga", "Ga", "Ga", "Ga", "Ga", "As", "As", "As", "As", "As", "As", "Ga", "Ga", "Ga", "Ga", "Ga", "Ga", "Sb", "Sb", "Sb", "Sb", "Sb", "Sb", "Ga", "Ga", "Ga", "Ga", "Ga", "Ga", "As", "As", "As", "As", "As", "As", "Ga", "Ga", "Ga", "Ga", "Ga", "Ga", "Sb", "Sb", "Sb", "Sb", "Sb", "Sb", "Ga", "Ga", "Ga", "Ga", "Ga", "Ga", "As", "As", "Mg", "As", "Mg", "Mg", "Mg", "As", "Mg", "As", "Mg", "Mg", "Au", "Au", "Au", "Au", "Mg", "Mg", "Mg", "Mg", "Mg", "Mg", "Mg", "Mg", "Au", "Au", "Au", "Au", "Mg", "Mg", "Mg", "Mg", "Mg", "Mg", "Mg", "Mg", "Au", "Au", "Au", "Au", "Mg", "Mg", "Mg", "Mg", "Mg", "Mg", "Mg", "Mg", "Au", "Au", "Au", "Au", "Mg", "Mg", "Mg", "Mg", "Mg", "Mg", "Mg", "Mg", "Au", "Au", "Au", "Au"], "cartesian_positions_angstrom": [[1.246, 2.756, -14.452], [-8.031, 11.974, -14.467], [-5.027, 8.968, -14.32], [-1.801, 5.801, -14.122], [-2.876, 11.018, -13.625], [0.3, 7.972, -13.543], [3.8, 4.379, -13.211], [-10.177, 13.068, -13.201], [-6.263, 14.458, -13.265], [-7.635, 9.47, -13.07], [-1.259, 3.074, -12.991], [-4.343, 6.55, -12.93], [0.978, 5.16, -12.299], [-5.882, 11.398, -12.098], [-2.339, 8.442, -11.998], [1.903, 2.629, -11.705], [-5.858, 8.277, -11.222], [-10.454, 12.413, -10.63], [-8.284, 14.556, -10.436], [-8.289, 10.418, -10.444], [-3.816, 10.396, -10.354], [-0.656, 6.368, -10.285], [-0.4, 2.133, -10.36], [-3.663, 6.186, -10.238], [-8.284, 8.387, -8.721], [-0.163, 4.185, -8.695], [4.025, 4.151, -8.73], [-4.06, 8.334, -8.621], [-8.199, 12.503, -8.695], [-0.003, 8.3, -8.59], [-6.176, 12.517, -7.291], [-10.442, 12.528, -7.395], [-2.051, 8.408, -7.2], [-6.209, 8.368, -7.316], [1.983, 4.171, -7.333], [-2.13, 4.15, -7.204], [-6.25, 10.434, -5.905], [-10.434, 10.464, -5.933], [-2.092, 6.275, -5.876], [-6.258, 6.325, -5.876], [-10.452, 14.602, -5.941], [2.081, 6.224, -5.886], [-4.176, 10.439, -4.326], [-8.351, 10.439, -4.326], [0.0, 6.264, -4.326], [-4.176, 6.264, -4.326], [-8.351, 14.615, -4.326], [0.0, 2.088, -4.326], [-8.351, 8.351, -2.748], [-8.351, 12.527, -2.748], [-4.176, 4.176, -2.748], [-4.176, 8.351, -2.748], [0.0, 0.0, -2.748], [0.0, 4.176, -2.748], [-6.264, 12.527, -1.374], [-10.439, 12.527, -1.374], [-2.088, 8.351, -1.374], [-6.264, 8.351, -1.374], [2.088, 4.176, -1.374], [-2.088, 4.176, -1.374], [-6.264, 10.439, 0.0], [-10.439, 10.439, 0.0], [-2.088, 6.264, 0.0], [-6.264, 6.264, 0.0], [-10.439, 14.615, 0.0], [2.088, 6.264, 0.0], [-4.176, 10.439, 1.579], [-8.351, 10.439, 1.579], [0.0, 6.264, 1.579], [-4.176, 6.264, 1.579], [-8.351, 14.615, 1.579], [0.0, 2.088, 1.579], [-8.351, 8.351, 3.158], [-8.351, 12.527, 3.158], [-4.176, 4.176, 3.158], [-4.176, 8.351, 3.158], [0.0, 0.0, 3.158], [0.0, 4.176, 3.158], [-6.264, 12.527, 4.531], [-10.439, 12.527, 4.531], [-2.088, 8.351, 4.531], [-6.264, 8.351, 4.531], [2.088, 4.176, 4.531], [-2.088, 4.176, 4.531], [-6.234, 10.404, 5.893], [-10.44, 10.452, 5.866], [-2.037, 6.312, 5.917], [-6.301, 6.242, 5.94], [-10.472, 14.655, 5.896], [2.092, 6.23, 5.939], [-8.357, 10.43, 7.449], [-8.346, 14.695, 7.432], [-4.16, 6.285, 7.488], [0.021, 6.121, 7.557], [-4.24, 10.084, 7.57], [0.031, 2.292, 7.579], [-4.481, 12.339, 8.789], [-3.373, 4.131, 8.73], [-8.274, 12.625, 8.979], [-12.307, 12.632, 8.98], [-0.938, 4.246, 9.338], [-4.357, 7.965, 9.589], [-6.331, 12.627, 10.514], [-6.797, 8.028, 10.428], [0.994, 2.685, 10.693], [-10.255, 12.506, 10.468], [-2.271, 6.348, 10.761], [-8.424, 10.296, 10.762], [-5.08, 10.227, 11.002], [-0.378, 8.267, 10.874], [-8.137, 15.416, 11.894], [2.79, 4.624, 10.809], [1.025, 6.286, 11.716], [-2.041, 9.957, 11.809], [-0.846, 4.323, 12.247], [-3.912, 7.964, 12.449], [-10.186, 13.803, 12.767], [-6.858, 11.258, 12.827], [-6.878, 8.49, 13.123], [-0.412, 1.692, 13.17], [-9.61, 11.157, 13.436], [-3.485, 4.995, 13.164], [-1.418, 7.099, 13.746], [1.71, 3.808, 13.8], [-4.515, 10.234, 14.086], [-7.745, 13.395, 14.277], [-5.051, 12.869, 14.717], [-8.065, 16.038, 14.625], [1.241, 6.53, 14.488], [-1.831, 9.768, 14.563], [-7.292, 10.596, 15.383], [-10.47, 13.754, 15.399], [-1.001, 4.346, 15.04], [-4.135, 7.46, 15.126], [-10.302, 10.731, 16.324], [-0.995, 1.27, 16.146], [-4.046, 4.373, 16.088], [-7.117, 7.601, 16.149], [-8.432, 12.606, 16.922], [0.881, 3.217, 16.8], [-2.179, 6.292, 16.728], [-5.237, 9.437, 16.805], [-5.69, 12.143, 17.446], [-8.894, 15.315, 17.467], [0.475, 5.874, 17.412], [-2.56, 9.002, 17.332], [-7.795, 10.082, 18.355], [-10.961, 13.218, 18.374], [-1.617, 3.768, 18.139], [-4.653, 6.918, 18.244], [-10.517, 10.515, 18.997], [-1.174, 1.095, 18.896], [-4.265, 4.183, 18.863], [-7.36, 7.346, 18.855], [-8.199, 12.841, 19.645], [1.015, 3.425, 19.548], [-1.994, 6.429, 19.53], [-5.035, 9.622, 19.56], [-5.203, 12.602, 20.401], [-8.411, 15.848, 20.466], [1.076, 6.428, 20.478], [-2.065, 9.489, 20.337], [-7.097, 10.722, 21.075], [-10.314, 13.986, 21.07], [-0.844, 4.516, 21.322], [-3.903, 7.724, 21.29]]}, "structure_relaxed_in_r2scan": {"lattice_angstrom": [[4.176, 4.176, 0.0], [-12.527, 12.527, 0.0], [1.469, -3.907, 36.126]], "species": ["Mg", "Mg", "Mg", "Mg", "Mg", "Mg", "Mg", "Au", "Mg", "Au", "Au", "Au", "Mg", "Mg", "Mg", "Ga", "Mg", "Mg", "Sb", "Sb", "Sb", "Sb", "Sb", "Sb", "Ga", "Ga", "Ga", "Ga", "Ga", "Ga", "As", "As", "As", "As", "As", "As", "Ga", "Ga", "Ga", "Ga", "Ga", "Ga", "Sb", "Sb", "Sb", "Sb", "Sb", "Sb", "Ga", "Ga", "Ga", "Ga", "Ga", "Ga", "As", "As", "As", "As", "As", "As", "Ga", "Ga", "Ga", "Ga", "Ga", "Ga", "Sb", "Sb", "Sb", "Sb", "Sb", "Sb", "Ga", "Ga", "Ga", "Ga", "Ga", "Ga", "As", "As", "As", "As", "As", "As", "Ga", "Ga", "Ga", "Ga", "Ga", "Ga", "Sb", "Sb", "Sb", "Sb", "Sb", "Sb", "Ga", "Ga", "Ga", "Ga", "Ga", "Ga", "As", "As", "Mg", "As", "Mg", "Mg", "Mg", "As", "Mg", "As", "Mg", "Mg", "Au", "Au", "Au", "Au", "Mg", "Mg", "Mg", "Mg", "Mg", "Mg", "Mg", "Mg", "Au", "Au", "Au", "Au", "Mg", "Mg", "Mg", "Mg", "Mg", "Mg", "Mg", "Mg", "Au", "Au", "Au", "Au", "Mg", "Mg", "Mg", "Mg", "Mg", "Mg", "Mg", "Mg", "Au", "Au", "Au", "Au", "Mg", "Mg", "Mg", "Mg", "Mg", "Mg", "Mg", "Mg", "Au", "Au", "Au", "Au"], "cartesian_positions_angstrom": [[1.216, 2.706, -14.456], [-8.069, 11.943, -14.49], [-5.036, 8.929, -14.345], [-1.825, 5.748, -14.15], [-2.905, 11.01, -13.624], [0.278, 7.924, -13.524], [3.745, 4.349, -13.288], [-10.231, 13.031, -13.255], [-6.266, 14.415, -13.32], [-7.625, 9.471, -13.058], [-1.306, 3.046, -13.001], [-4.371, 6.506, -12.906], [0.921, 5.077, -12.311], [-5.859, 11.412, -12.091], [-2.361, 8.429, -12.047], [1.961, 2.574, -11.702], [-5.836, 8.286, -11.256], [-10.412, 12.397, -10.679], [-8.233, 14.565, -10.413], [-8.268, 10.428, -10.417], [-3.798, 10.394, -10.329], [-0.681, 6.381, -10.27], [-0.363, 2.178, -10.375], [-3.624, 6.198, -10.206], [-8.301, 8.382, -8.716], [-0.168, 4.182, -8.671], [4.028, 4.164, -8.744], [-4.055, 8.351, -8.6], [-8.182, 12.515, -8.678], [-0.028, 8.306, -8.572], [-6.17, 12.531, -7.264], [-10.436, 12.553, -7.392], [-2.062, 8.409, -7.172], [-6.218, 8.368, -7.311], [1.983, 4.185, -7.326], [-2.145, 4.153, -7.195], [-6.252, 10.435, -5.907], [-10.434, 10.487, -5.938], [-2.095, 6.271, -5.874], [-6.258, 6.335, -5.874], [-10.446, 14.608, -5.943], [2.082, 6.222, -5.887], [-4.176, 10.439, -4.326], [-8.351, 10.439, -4.326], [0.0, 6.264, -4.326], [-4.176, 6.264, -4.326], [-8.351, 14.615, -4.326], [0.0, 2.088, -4.326], [-8.351, 8.351, -2.748], [-8.351, 12.527, -2.748], [-4.176, 4.176, -2.748], [-4.176, 8.351, -2.748], [0.0, 0.0, -2.748], [0.0, 4.176, -2.748], [-6.264, 12.527, -1.374], [-10.439, 12.527, -1.374], [-2.088, 8.351, -1.374], [-6.264, 8.351, -1.374], [2.088, 4.176, -1.374], [-2.088, 4.176, -1.374], [-6.264, 10.439, 0.0], [-10.439, 10.439, 0.0], [-2.088, 6.264, 0.0], [-6.264, 6.264, 0.0], [-10.439, 14.615, 0.0], [2.088, 6.264, 0.0], [-4.176, 10.439, 1.579], [-8.351, 10.439, 1.579], [0.0, 6.264, 1.579], [-4.176, 6.264, 1.579], [-8.351, 14.615, 1.579], [0.0, 2.088, 1.579], [-8.351, 8.351, 3.158], [-8.351, 12.527, 3.158], [-4.176, 4.176, 3.158], [-4.176, 8.351, 3.158], [0.0, 0.0, 3.158], [0.0, 4.176, 3.158], [-6.264, 12.527, 4.531], [-10.439, 12.527, 4.531], [-2.088, 8.351, 4.531], [-6.264, 8.351, 4.531], [2.088, 4.176, 4.531], [-2.088, 4.176, 4.531], [-6.242, 10.4, 5.893], [-10.453, 10.448, 5.874], [-2.046, 6.314, 5.925], [-6.295, 6.24, 5.939], [-10.476, 14.66, 5.906], [2.08, 6.222, 5.932], [-8.367, 10.413, 7.436], [-8.356, 14.697, 7.444], [-4.169, 6.276, 7.485], [0.016, 6.113, 7.544], [-4.23, 10.072, 7.529], [0.004, 2.299, 7.558], [-4.465, 12.313, 8.784], [-3.386, 4.119, 8.744], [-8.274, 12.602, 8.971], [-12.288, 12.648, 8.988], [-0.933, 4.239, 9.33], [-4.332, 8.007, 9.557], [-6.33, 12.607, 10.472], [-6.786, 8.011, 10.412], [1.007, 2.733, 10.738], [-10.251, 12.478, 10.469], [-2.281, 6.333, 10.778], [-8.447, 10.274, 10.761], [-5.1, 10.215, 11.019], [-0.384, 8.253, 10.9], [-8.147, 15.442, 11.885], [2.819, 4.686, 10.802], [1.042, 6.302, 11.732], [-2.057, 9.951, 11.794], [-0.836, 4.36, 12.295], [-3.898, 7.943, 12.433], [-10.196, 13.838, 12.764], [-6.864, 11.227, 12.82], [-6.891, 8.474, 13.101], [-0.403, 1.701, 13.164], [-9.603, 11.164, 13.418], [-3.49, 5.008, 13.166], [-1.405, 7.086, 13.744], [1.707, 3.814, 13.814], [-4.522, 10.22, 14.052], [-7.741, 13.397, 14.232], [-5.073, 12.851, 14.737], [-8.056, 16.04, 14.64], [1.264, 6.544, 14.52], [-1.844, 9.753, 14.573], [-7.294, 10.578, 15.375], [-10.465, 13.754, 15.411], [-0.998, 4.351, 15.096], [-4.128, 7.444, 15.138], [-10.307, 10.709, 16.334], [-0.986, 1.262, 16.177], [-4.052, 4.376, 16.108], [-7.128, 7.584, 16.147], [-8.426, 12.598, 16.881], [0.892, 3.218, 16.798], [-2.173, 6.292, 16.734], [-5.22, 9.432, 16.749], [-5.691, 12.13, 17.464], [-8.883, 15.317, 17.481], [0.488, 5.89, 17.428], [-2.55, 9.001, 17.358], [-7.787, 10.071, 18.332], [-10.963, 13.242, 18.387], [-1.611, 3.778, 18.195], [-4.647, 6.907, 18.262], [-10.499, 10.532, 19.038], [-1.164, 1.109, 18.966], [-4.267, 4.196, 18.933], [-7.351, 7.352, 18.881], [-8.202, 12.836, 19.614], [1.033, 3.421, 19.578], [-2.001, 6.448, 19.554], [-5.038, 9.608, 19.532], [-5.199, 12.602, 20.392], [-8.402, 15.851, 20.478], [1.073, 6.442, 20.508], [-2.076, 9.514, 20.369], [-7.108, 10.722, 21.025], [-10.286, 13.976, 21.081], [-0.833, 4.541, 21.325], [-3.91, 7.761, 21.309]]}}], "notes_on_the_results": {"notes": ["in cells 1, 2 and 3 the two interfaces together are rich in the semiconductor's anions, as the search could choose among a face's endings and add atoms; a real contact with fewer to draw on could have another barrier", "at electron barriers under 0.19 eV the Fermi level is inside r²SCAN's own conduction band, whose electrons may hold the barrier up", "in 1 of its 4 cells the two crystals have mixed, so the interface isn't abrupt: the barrier there is that of the mixed layer found, and not of the contact's own crystal and face, and the interface energy includes the heat of that reaction, as far as this thin cell and short search let it go", "the search could add or remove atoms at the chemical potentials given, as if from a reservoir, and the interface energy includes what that gained; had the two crystals been their only source, with pure elements left over or the alloy's proportions shifted, the same cells would give 0.77 J/m², or less if those elements reacted in turn", "along (001) this ordered alloy is a stack of pure planes, and the search tried only three of each face's four endings, so which parent compound's layer meets the contact, and a surplus of up to a plane, may come from that limit or from only a slight preference"]}, "run_times": ["structure search with the learned potential PET-MAD, 4 runs (125 to 182 atoms): 792 to 1,065 s each on 16 vCPUs (AMD EPYC).", "r²SCAN relaxation in our DFT code, 4 runs (125 to 182 atoms): 235 to 493 s each on 16 vCPUs (AMD EPYC, Intel Xeon).", "r²SCAN single point in our DFT code (125 atoms): 1,129 s on 16 vCPUs (AMD EPYC).", "r²SCAN single point in our DFT code, 2 runs (177 to 182 atoms): 132 to 150 s each on 60 vCPUs (AMD EPYC, Intel Xeon).", "r²SCAN single point in our DFT code (166 atoms): 238 s on 16 vCPUs (Intel Xeon)."]}